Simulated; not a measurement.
{"formula": "La3Ni2Zn", "space_group": "P2_1/c", "property": "electric field gradients and quadrupole couplings", "method": {"name": "r²SCAN", "program": "our DFT code", "known_error": "In our tests on 74 crystals, 83 quadrupole couplings of various elements lay typically 10% from the measured ones, and within 25% four times in five, though small ones can be far off."}, "notes": ["The gradients are for atoms at rest. Vzz is the tensor's principal value of largest size. A coupling is the size of eQVzz/h, for the isotope's tabulated quadrupole moment Q (Stone, IAEA, INDC(NDS)-0833, 2021). A site's number counts its element's sites in the structure's order."], "caution": "Some of these results are doubtful; see the notes after them.", "values": {"sites": {"La1": {"Vzz_1e21_V_per_m2": 6.58, "asymmetry": 0.18, "Vzz_axis": "at 43° to its shortest bond (to Ni)", "isotope": "139La", "quadrupole_coupling_size_MHz": 32.8, "highest_NQR_line_MHz": 7.0}, "La2": {"Vzz_1e21_V_per_m2": 6.14, "asymmetry": 0.81, "Vzz_axis": "at 42° to its shortest bond (to Ni)", "isotope": "139La", "quadrupole_coupling_size_MHz": 30.6, "highest_NQR_line_MHz": 6.09}, "La3": {"Vzz_1e21_V_per_m2": -8.91, "asymmetry": 0.69, "Vzz_axis": "towards a neighbouring Ni", "isotope": "139La", "quadrupole_coupling_size_MHz": 44.4, "highest_NQR_line_MHz": 9.03}, "Ni1": {"Vzz_1e21_V_per_m2": 7.32, "asymmetry": 0.7, "isotope": "61Ni", "quadrupole_coupling_size_MHz": 28.7, "highest_NQR_line_MHz": 15.5}, "Ni2": {"Vzz_1e21_V_per_m2": -4.41, "asymmetry": 0.38, "isotope": "61Ni", "quadrupole_coupling_size_MHz": 17.3, "highest_NQR_line_MHz": 8.84}, "Zn": {"Vzz_1e21_V_per_m2": 2.97, "asymmetry": 0.76, "isotope": "67Zn", "quadrupole_coupling_size_MHz": 8.76, "highest_NQR_line_MHz": 2.41}}}, "structure": {"cell": {"a": 9.379, "b": 7.09, "c": 9.519, "beta": 119.12}, "sites": [["La", "4e", 0.0851, 0.1478, 0.4], ["La", "4e", 0.2639, 0.5437, 0.6784], ["La", "4e", 0.3208, 0.0221, 0.8082], ["Ni", "4e", 0.1047, 0.7286, 0.9244], ["Ni", "4e", 0.4283, 0.241, 0.5943], ["Zn", "4e", 0.4111, 0.6326, 0.0477]], "relaxed_in": "r²SCAN", "starting_structure": "a calculated one from the Alexandria database"}, "ground_state": {"method": "r²SCAN", "program": "our DFT code", "energy_above_hull_meV_per_atom": 24, "magnetic_order": "none"}, "notes_on_the_results": {"notes": ["The gradient at Ni1 and Ni2 is less sure than the known error says. In our repeats of gradients over 0.3 × 10²¹ V/m² that passed our other checks, our DFT code's and VASP's sizes differed by over a quarter at 17 of 48 sites of Ni and 12 of 44 of Ir, against 4% of all others.", "At Ni1, Ni2 and Zn, a coarser mesh of k-points may change the gradient by up to a quarter, or by 0.04 × 10²¹ V/m² where it is small.", "Where the asymmetry is near 1, Vzz's sign and axis say little."]}, "run_times": {"this_property": ["Our DFT code, r²SCAN single point with electric field gradients, 2 runs (24 atoms): 1.7 min (160 k-points) and 2.2 min (360 k-points) on 16 vCPUs (Intel Xeon)."]}}